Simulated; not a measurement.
{"formula": "NiPtZn6", "space_group": "Fmmm", "property": "Bader charges", "method": {"name": "r²SCAN, with Bader's analysis of the density", "program": "our DFT code", "known_error": "In our tests on over 100 crystals, our DFT code's and VASP's mean charges of an element differed by 0.01 e in the median, and by about 0.3 e at most, in perchlorates, where our DFT code's match a calculation with all the electrons."}, "notes": ["Sites are numbered by element in the order of the structure's list, and are given only where an element's atoms differ by 0.05 e or more.", "A Bader charge is not an oxidation state: in a salt it's usually smaller, and in an alloy it also counts how the atoms share the space.", "Our own script averages the atoms' charges, and gives any maximum of the density on a bond between two like atoms of a non-metal or metalloid to those atoms.", "Electrons between the atoms, as in an electride, count as an atom's unless the density has a maximum there.", "The values leave out spin–orbit coupling."], "values": {"mean_charges_e": {"Ni": -0.15, "Pt": -1.04, "Zn": 0.2}, "charges_of_unlike_sites_e": {"Zn1": 0.12, "Zn2": 0.24}, "mean_basin_volumes_Å3": {"Ni": 12.6, "Pt": 19.4, "Zn": 12.6}}, "structure": {"cell": {"a": 5.468, "b": 7.383, "c": 10.656}, "sites": [["Ni", "4a", 0, 0, 0], ["Pt", "4b", 0, 0, 0.5], ["Zn", "8i", 0, 0, 0.2447], ["Zn", "16j", 0.25, 0.25, 0.1205]], "relaxed_in": "r²SCAN", "starting_structure": "a calculated one from the Alexandria database"}, "ground_state": {"method": "r²SCAN", "program": "our DFT code", "energy_above_hull_meV_per_atom": 86, "magnetic_order": "none"}, "run_times": {"this_property": ["Our DFT code, r²SCAN single point with Bader charges (8 atoms, 972 k-points): 56 s on 4 vCPUs (Intel Xeon)."]}}